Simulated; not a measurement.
{"formula": "Hf5Fe3", "space_group": "P4/mmm", "property": "relaxed structure and formation energy", "method": {"name": "r²SCAN", "program": "our DFT code", "known_error": "On magnetic metals in our tests, it missed measured formation enthalpies by 0.08 eV per atom and volumes by 2% on average. Its competing phases and elements may have used any of our builds. Put on one zero, their energies agreed within 0.13 meV per atom in nine of ten, but about one magnetic run in fifty ended in another state."}, "notes": ["A learned potential took the relaxation's first steps, and DFT finished it. No distortion of lower symmetry was looked for, except any that an order of spins or orbitals brings, so the crystal may be unstable against one.", "The values with spin–orbit coupling rest on a further run, with no atom moved and the spins started along c. All the others leave it out. In our tests on six compounds, our DFT code and VASP differed by 0.01 eV per atom on average in the coupling's effect on the formation energy.", "The hull is built from a list of measured and predicted phases of these elements, in the same method. Most of those were relaxed by a learned potential and then loosely by DFT, which in a few left the potential's cell as it was.", "In our tests the cohesive energies of 22 transition metals missed by 0.4 eV per atom on average, and a compound carries its elements' errors in proportion.", "The states at the Fermi level are averaged over about 0.1 eV.", "A label such as Hf1 counts that element's sites, in the structure's order.", "Our list of phases has no other structure of this formula, so none was compared.", "r²SCAN puts the magnetic metals Cr, Fe and Co too low in energy beside many of their compounds, so one that has been made can seem unstable, most of all where that element is among its competing phases. In our tests, the formation energies of CoSb, Co₂P, Zr₂Co, HfCo₂, FeGe, FeSi and Cr₃Si lay about 0.1 to 0.2 eV per atom above measured ones, but those of Pt's alloys with Cr or Fe (CrPt₃, FePt, FePt₃ and Fe₃Pt) lay about as far below.", "r²SCAN can give a metal moments that are too large, or that the real one lacks, and can choose the wrong order."], "values": {"formation_energy_eV_per_atom": -0.051, "energy_above_hull_meV_per_atom": 93, "cohesive_energy_eV_per_atom": 5.78, "band_gap_eV": 0.0, "states_at_fermi_level_per_eV_per_atom": 0.64, "unenhanced_sommerfeld_coefficient_mJ_per_K2_per_mol_of_atoms": 1.51, "density_g_per_cm3": 12.61, "volume_Å3_per_atom": 17.45, "magnetic_order": "ferromagnetic", "kind_of_order_is_decided_in_this_method": true, "net_moment_μB_per_formula_unit": 3.88, "formation_energy_with_spin_orbit_eV_per_atom": -0.062, "band_gap_with_spin_orbit_eV": 0.0, "states_at_fermi_level_with_spin_orbit_per_eV_per_atom": 0.64, "dimensions_of_bonding": 3, "is_polar": false, "nearest_neighbours_Å": {"Hf–Fe": 2.7}, "neighbours": {"Hf1": "8 Fe at 2.76 Å and 6 Hf (2 at 3.09 and 4 at 3.18 Å)", "Hf2": "4 Fe at 2.70 Å and 9 Hf (1 at 3.09, 4 at 3.18 and 4 at 3.19 Å)", "Hf3": "4 Fe at 2.73 Å and 9 Hf (1 at 3.10, 4 at 3.18 and 4 at 3.19 Å)", "Fe1": "8 Hf at 2.73 Å and 4 Fe at 3.18 Å", "Fe2": "8 Hf (4 at 2.70 and 4 at 2.76 Å) and 5 Fe (4 at 3.18 and 1 at 3.20 Å)"}, "lowest_mixture_of_other_formulas": [{"formula": "HfFe2", "space_group": "Fd-3m", "share_of_atoms": 0.562, "formation_energy_eV_per_atom": -0.256, "structure_is_from": "the Materials Project"}, {"formula": "Hf", "share_of_atoms": 0.438}], "energy_above_that_mixture_meV_per_atom": 93}, "structure": {"cell": {"a": 3.179, "c": 13.815}, "sites": [["Hf", "1a", 0, 0, 0], ["Hf", "2g", 0, 0, 0.224], ["Hf", "2h", 0.5, 0.5, 0.3878], ["Fe", "1b", 0, 0, 0.5], ["Fe", "2h", 0.5, 0.5, 0.1157]], "relaxed_in": "r²SCAN", "before_relaxation": {"source": "a calculated one from the Alexandria database", "space_group": "P4/mmm", "cell": {"a": 3.166, "c": 13.585}, "sites": [["Hf", "1a", 0, 0, 0], ["Hf", "2g", 0, 0, 0.2299], ["Hf", "2h", 0.5, 0.5, 0.3854], ["Fe", "1b", 0, 0, 0.5], ["Fe", "2h", 0.5, 0.5, 0.114]]}}, "notes_on_the_results": {"notes": ["The formation energy is relative to hcp Hf and ferromagnetic bcc Fe."]}, "run_times": {"relaxation_and_ground_state": ["The learned potential PET-OMat, first guess at the structure, which DFT may not use (8 atoms): 13 s on 4 vCPUs (AMD EPYC).", "Our DFT code, r²SCAN single point, 3 runs (8 atoms, spin-polarised): from 17 s (64 k-points) to 32 s (256 k-points, light settings) on 4 vCPUs (AMD EPYC), summing to 80 s.", "Our DFT code, r²SCAN relaxation, 7 runs (spin-polarised): from 12 s (8 atoms, 288 k-points, 6 steps) to 6.4 min (32 atoms, 72 k-points, 7 steps) on 16 vCPUs, summing to 11 min.", "Our DFT code, r²SCAN relaxation (8 atoms, 288 k-points, 6 steps): 31 s on 4 vCPUs (Intel Xeon).", "Our DFT code, r²SCAN single point, 15 runs: from 6 s (8 atoms, 256 k-points, light settings) to 2.4 min (16 atoms, 128 k-points, spin-polarised, light settings) on 4 vCPUs, summing to 12 min.", "Our DFT code, r²SCAN single point, 6 runs (spin-polarised): from 17 s (16 atoms, 128 k-points, light settings) to 1.9 min (32 atoms, 72 k-points, light settings) on 16 vCPUs, summing to 4.2 min.", "Our DFT code, r²SCAN single point with band energies (8 atoms, 676 k-points, bands at 169 k-points, spin-polarised): 15 s on 16 vCPUs (AMD EPYC).", "Our DFT code, r²SCAN single point with density of states (8 atoms, 243 k-points, 1,944-point k-mesh for the density of states, spin-polarised): 10 s on 16 vCPUs (AMD EPYC).", "Our DFT code, r²SCAN+SOC single point with density of states (8 atoms, 243 k-points, 1,944-point k-mesh for the density of states): 43 s on 16 vCPUs (AMD EPYC).", "Together these used 5.4 vCPU-hours."]}}